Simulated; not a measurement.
{"formula": "CsCoNp2S4", "space_group": "Cmcm", "property": "altermagnetism and spin splitting", "method": {"name": "r²SCAN", "program": "dft", "known_error": "Its classing of a given order agreed with a second analysis for all 137 antiferromagnets in our tests, so it is as sure as the calculated order and structure."}, "notes": ["In the calculated order, spins are opposed in all of the Co–Np pairs at 3.40 Å and in none of the Co–Co pairs at 4.06 Å. The real crystal's pattern can be another.", "The values leave out spin–orbit coupling.", "The remaining notes are on the crystal's structure and ground state.", "A partly filled 5f shell has several states in r²SCAN, and a calculation can end in one that is up to 0.1 eV per atom above the lowest, with another gap and another ranking of the magnetic orders. In our tests, r²SCAN's volumes for metals with moments on uranium, plutonium or americium ran from 6% too small to 15% too large.", "The moments on neptunium are the spins alone, without the orbital moment, which opposes the spin and is usually as large or larger. The real moments on neptunium, and their order, may be quite different, and in many such metals they vanish.", "DFT can miss strong correlation in the 5f bands of neptunium, so the real states at the Fermi level may be quite different.", "Without a U, r²SCAN can turn an insulating sulfide or selenide with moments into a metal, as r²SCAN did GaV₄S₈ in our tests, though most such metals had no gap in HSE06 either.", "r²SCAN can give a metal moments that are too large, or that the real one lacks, and can choose the wrong order.", "r²SCAN puts the magnetic metals Cr, Fe and Co too low in energy beside many of their compounds, so this crystal's energy above the hull may be too high."], "values": {"is_altermagnet": false, "largest_spin_moment_within_a_sphere_μB": 3.61}, "structure": {"cell": {"a": 4.058, "b": 14.386, "c": 13.892}, "sites": [["Cs", "4c", 0, 0.1035, 0.25], ["Co", "4c", 0, 0.8345, 0.25], ["Np", "8f", 0, 0.366, 0.0565], ["S", "4a", 0, 0, 0], ["S", "4c", 0, 0.4123, 0.25], ["S", "8f", 0, 0.2559, 0.6108]], "relaxed_in": "r²SCAN", "starting_structure": "a calculated one from the Alexandria database"}, "ground_state": {"method": "r²SCAN", "program": "dft", "energy_above_hull_meV_per_atom": 52, "magnetic_order": "antiferromagnetic"}, "notes_on_the_results": {"notes": ["It isn't an altermagnet, since a translation takes one spin's atoms to the other's, which makes the two spins' bands the same at every k-point. None of the orders that were searched is one."]}}